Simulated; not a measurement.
{"formula": "LaRuZn11", "space_group": "C2/m", "property": "plasma frequency and Fermi velocity", "method": {"name": "r²SCAN", "program": "The DFT code and BoltzTraP2 26.3.1", "known_error": "In our tests on 28 metals, its plasma frequencies missed the measured ones by 13% in the median and were mostly too high, most of all in the magnets Fe and FeSn, at 1.7 and 2.6 times the measured."}, "notes": ["BoltzTraP2 interpolated the bands from 2367 irreducible k-points. The sums over the Fermi surface are at 300 K, without spin–orbit coupling. The plasma frequency is Drude's, unscreened. All electrons are taken to have one mean free path λ, which isn't calculated. Correlations that make electrons heavier are left out."], "values": {"plasma_frequency_eV": 3.94, "rms_fermi_velocity_1e5_m_per_s": 5.18, "resistivity_times_mean_free_path_1e-16_ohm_m2": 17.8, "lowest_plasma_frequency_eV": 3.15, "highest_plasma_frequency_eV": 4.53, "resistivity_times_mean_free_path_along_best_axis_1e-16_ohm_m2": 14.6, "resistivity_times_mean_free_path_along_worst_axis_1e-16_ohm_m2": 25.2}, "structure": {"cell": {"a": 5.075, "b": 12.886, "c": 6.753, "beta": 111.69}, "sites": [["La", "2a", 0, 0, 0], ["Ru", "2c", 0, 0, 0.5], ["Zn", "2d", 0, 0.5, 0.5], ["Zn", "4e", 0.25, 0.25, 0], ["Zn", "8j", 0.118, 0.3841, 0.2293], ["Zn", "8j", 0.1586, 0.1752, 0.3607]], "relaxed_in": "r²SCAN", "starting_structure": "a calculated one from the Alexandria database"}, "ground_state": {"method": "r²SCAN", "program": "dft", "energy_above_hull_meV_per_atom": 48, "magnetic_order": "none"}, "notes_on_the_results": {"notes": ["The plasma frequency is 4.53 eV at 17° from a, 4.03 at 17° from the normal to the ab plane and 3.15 along b, with a root mean square of 3.94. On their own k-mesh, these sums have 0.35 states per eV and atom at the Fermi level.", "The resistivity times λ is 14.6 × 10⁻¹⁶ Ω m² at 7° from [10−1], 16.6 at 10° from [101] and 25.2 along b, with a harmonic mean of 17.8."]}, "run_times": {"this_property": ["r²SCAN single point with band energies, 8 runs (13 atoms, 240 k-points): from 19 s (bands at 125 k-points) to 43 s (bands at 1,184 k-points) on 16 vCPUs (AMD EPYC), summing to 3.6 min.", "BoltzTraP2, band interpolation and Boltzmann transport, 4 runs (13 atoms, 5 bands): from 6 s (125 irreducible k-points) to 43 s (2,367 irreducible k-points) on 4 vCPUs (AMD EPYC), summing to 66 s.", "Together these used 61 vCPU-minutes."]}}